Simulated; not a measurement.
{"formula": "LaNbO4", "space_group": "C2/c", "property": "point defect", "of": {"defect": "interstitial La"}, "method": {"name": "r²SCAN supercell at one k-point, searched from several starting structures in PBEsol, corrected for its size, and set against HSE06's band edges", "program": "VASP 6.6.1, with our DFT code for the band edges and the permittivity, and pydefect 0.10.1 for the correction", "known_error": "This sort of defect wasn't checked systematically, but donors' levels deeper than 0.1 eV were 0.4 eV from measured ones on average, and anion vacancies' 0.6 eV; formation energies were 0.5 eV off for Schottky and Frenkel pairs, nearly all in halides, and a like calculation of neutral oxygen vacancies was 0.8 eV off."}, "notes": ["Charges from +3 to −3 were calculated, in a supercell of 60 atoms whose images lie 10.3 Å apart. There, at one mean-value k-point, away from Γ, VASP relaxed 20 defect structures with PBEsol, and then, with r²SCAN, the best at each charge that the defect held. A relaxation stops, often at its first step in the second functional, once it is predicted to gain under 4 meV more in the first or 8 meV in the second, and that gain is counted. One that runs out of steps may have up to 50 meV left. The size correction (after Kumagai and Oba) uses a static permittivity of 14 to 41 by axis.", "Where La has a partly filled d or f shell, its levels are less sure, since r²SCAN misplaces such a shell.", "The remaining notes are on the crystal's structure and ground state.", "In a wide-gap oxide of Ti, V, Nb, Ta, Mo or W, the gap in r²SCAN is typically 0 to 15% below the measured edge of absorption, by our tests."], "caution": "Some of these results are doubtful; see the notes after them.", "values": {"host_band_gap_eV": 5.37, "stable_charges": null, "transition_levels": [{"charges": "+3/+2", "above_valence_band_eV": 3.52, "below_conduction_band_eV": 1.84}, {"charges": "+2/+1", "above_valence_band_eV": null, "below_conduction_band_eV": null}, {"charges": "+1/0", "above_valence_band_eV": null, "below_conduction_band_eV": null}, {"charges": "0/-1", "above_valence_band_eV": null, "below_conduction_band_eV": null}], "formation_energy_with_fermi_level_at_valence_band_top_eV": {"+3": -5.93, "+2": -2.41, "+1": null, "0": 5.48, "-1": null}, "formation_energy_with_fermi_level_in_mid_gap_eV": 2.12, "growth_for_these_energies": {"favours_the_defect": "most", "chemical_potentials_from_elements_at_0_K_eV": {"La": -2.95}, "in_equilibrium_with": ["solid La₃NbO₇ from the Materials Project", "solid LaNb₃O₆ from our own calculations"]}, "opposite_growth": {"chemical_potentials_from_elements_at_0_K_eV": {"La": -8.76}, "in_equilibrium_with": ["O₂ gas at 1000 K and 1 bar", "solid LaNb₃O₉ from Alexandria"], "adds_to_formation_energy_eV": 5.81}, "unpaired_electrons": {"+3": 0, "+2": 1, "+1": 0, "0": 1, "-1": 0}, "capture_of_a_carrier": {"charge_before": 2, "captures": "hole", "zero_phonon_line_eV": 3.52, "relaxation_energy_eV": 1.1, "mean_phonon_energy_meV": 59, "huang_rhys_factor": 18.6, "classical_barrier_to_nonradiative_capture_eV": 1.33, "emission_peak_if_radiative_eV": 2.42, "emission_width_at_300_K_eV": 0.67}}, "structure": {"cell": {"a": 7.401, "b": 11.563, "c": 5.241, "beta": 131.53}, "sites": [["La", "4e", 0, 0.1287, 0.25], ["Nb", "4e", 0, 0.6069, 0.25], ["O", "8f", 0.1497, 0.2949, 0.6602], ["O", "8f", 0.2386, 0.4665, 0.179]], "relaxed_in": "r²SCAN", "starting_structure": "a measured one from the Crystallography Open Database"}, "ground_state": {"method": "r²SCAN", "program": "our DFT code", "energy_above_hull_meV_per_atom": 0, "magnetic_order": "none"}, "notes_on_the_results": {"notes": ["Aligned by the mean electrostatic potential, HSE06's valence-band top lies 0.69 eV below r²SCAN's, and its conduction-band bottom 0.39 eV above r²SCAN's, whose gap is 4.29 eV with the supercell's settings. Unless it is said below, a deep level stays put while those edges move, so its depth changes by that edge's shift.", "It isn't clear whether one of its orbitals shifts with a band edge from r²SCAN to HSE06, which leaves its level (−2/−3) unsettled.", "At a charge of +3, it has 6 O at 2.28 to 2.39 Å. At a charge of +2, with one unpaired electron and 74% of the atoms' spin on one Nb, it has 6 O at 2.29 to 2.50 Å. At a charge of 0, with one unpaired electron and 84% of the atoms' spin on three Nb, it has 6 O at 2.34 to 2.45 Å. At a charge of −2, with one unpaired electron and 73% of the atoms' spin on one Nb, it has 6 O at 2.35 to 2.52 Å. At a charge of −3, it has 6 O at 2.36 to 2.45 Å.", "From its element at 0 K, whatever else that would form, it costs 2.95 eV less.", "At a charge of +2 the defect can capture a hole from the valence-band top, which frees 3.52 eV. The atoms then move, by 3.2 amu^½ Å in mass-weighted distance, and give 1.10 eV to phonons, so the emission peaks at 2.42 eV. Of that relaxation, 0.32 eV is the correction for the cell's size, mostly for the ions' polarisation beyond it. The motion and its forces are only those within the cell. By the forces that set off that motion, the phonons' mean energy is 59 meV, and so the Huang–Rhys factor is 19. That makes the band 0.60 eV wide at half its height in the cold, and 0.67 eV at 300 K. The two states' parabolas cross 1.3 eV up, which is the classical barrier to capture without light. Any error in HSE06's gap passes into these energies. Stiff modes rule the phonons' mean energy, so the Huang–Rhys factor is a lower bound. The hole is taken from its band's edge, though by this method it first traps itself in this crystal, by 0.47 eV, which would lower the zero-phonon line by as much. In our tests in GaN, this method's emission peaks were 0.15 to 0.9 eV too low.", "The energy at a charge of −3 turns on whether one of its orbitals shifts with a band edge from r²SCAN to HSE06, so neither that nor its levels are settled. At a charge of −2, but for the move of the conduction-band bottom to HSE06's, electrons are bound hardly more deeply than in the perfect crystal, if at all, and may lie on the host. So that charge isn't counted. The closed shell at a charge of +1 came out unstable beside a stable open one, from whose structure it wasn't started. So a lower form or spin of it may have been missed, and its energy and levels aren't settled. The closed shell at a charge of −1 came out unstable beside a stable open one, from whose structure it wasn't started. So a lower form or spin of it may have been missed, and its energy and levels aren't settled. Whether a charge more negative than −1 is stable isn't known, since that turns on an energy that this method can't give.", "These numbers aren't settled, and are only for information. The charges that came out stable are +3, +2, 0, −2 and −3. With the Fermi level at the valence-band top, the formation energy came out at 1.66 eV at a charge of +1, 10.24 eV at −1, 14.78 eV at −2 and 19.67 eV at −3. Counted from the valence-band top, the runs put the level (+2/0) at 3.95 eV, the level (0/−2) at 4.65 eV and the level (−2/−3) at 4.89 eV.", "O₂ is taken as no richer than at 1000 K and 1 bar, and all else is at 0 K. With the Fermi level less than 1.98 eV above the valence-band top its energy is below zero, so it would form until it had pushed the Fermi level back.", "The size correction reaches 2.3 eV, so the energy at a charge of +3 is less sure. Its structure at a charge of +1 and −1 isn't described here, and may differ by bonds that are broken or made. Each charge's spin was chosen in PBEsol, at a k-point that splits degenerate levels, so a higher one may be the true one. Only its likeliest places were calculated, so a lower one may have been missed. Only the nearest neighbours are listed, so longer bonds may be left out. In such a compound of Nb, HSE06's gap may be too wide as well as too narrow, and the levels' depths err with it. The edges' error also passes into the formation energies of charged states, and of those with a shallow or localised carrier."]}, "run_times": {"this_property": ["Our DFT code, r²SCAN single point (12 atoms, 60 k-points): 9 s on 4 vCPUs (AMD EPYC).", "Our DFT code, HSE06 single point with band energies (12 atoms, 32 k-points, bands at 6 k-points): 83 s on 16 vCPUs (AMD EPYC).", "Our DFT code, r²SCAN single point with band energies (12 atoms, 128 k-points, bands at 4 k-points): 12 s on 4 vCPUs (AMD EPYC).", "Our DFT code, r²SCAN DFPT Γ-point phonons, permittivity and Born charges with their ground state (12 atoms, 60 k-points, further k-points of its own for the field's response): 13 s on 16 vCPUs (AMD EPYC).", "Our DFT code, r²SCAN DFPT Γ-point phonons with their ground state (12 atoms, 224 k-points): 48 s on 16 vCPUs (Intel Xeon).", "pydefect, finite-size charge corrections, 25 runs: 2 to 3 s each on 4 vCPUs, summing to 60 s.", "Its runs, timed or not, include those on the perfect crystal, and any on an element, but not those behind its hull of competing phases."]}}